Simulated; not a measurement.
{"formula": "MnNi", "space_group": "Pm-3m", "property": "a structure, formation energy and energy above competing phases from up to four learned potentials", "method": {"name": "a look by learned potentials, starting from the crystal as relaxed in r²SCAN", "program": "UPET 0.3.1; MACE 0.3.16; ASE 3.30", "run_in": "the learned potential PET-OMATPES", "as_run": ["Learned potentials relaxed the crystal again, with its symmetry kept, so the structure and all values here come from their relaxations and not from DFT's. They give no moments and no gap. This is PET-OMATPES's structure."], "in_general": "Up to four learned potentials, and not DFT, relax the crystal, its elements and its likeliest competing phases: PET-MAD 1.6 and PET-OMATPES, which learned r²SCAN, and PET-OMat and MACE-MPA-0, which learned PBE. The first that suits it gives the values. None has dispersion or tells magnetic orders apart. For nine in ten dense, nonmagnetic crystals, volume was within 1% of r²SCAN's, and energy above competing phases within 25 meV per atom. ASE relaxes each structure, and our own scripts compare their energies. A gas is taken as a solid, with a fixed correction to r²SCAN's gas in the potentials that learned that functional.", "caveats": ["In our tests against r²SCAN, PET-OMATPES's formation energies were typically 0.05 eV too low for each Mn (with a scatter of 0.07)."]}, "notes": ["potential | learned from | space group | volume (Å³ per atom) | formation energy (eV per atom) | height above the lowest mixture (meV per atom)", "In our tests against r²SCAN, PET-OMATPES's formation energies were typically 0.05 eV too low for each Mn (with a scatter of 0.07).", "Fixed settings of the potentials' relaxations of a crystal and its competing phases, unless a run says otherwise: BFGS moves the atoms and the cell together, in steps of up to 0.15 Å, until the forces are under 0.003 eV/Å or ten energies in a row lie within 0.04 meV per atom. It stops after 300 steps, or fewer in a cell of over 20 atoms, and has then settled only if its energy moved by under 2 meV per atom in the last fifth of those steps."], "caution": "Some of these results are doubtful; see the notes after them.", "structure": {"cell": {"a": 2.921}, "sites": [["Mn", "1a", 0, 0, 0], ["Ni", "1b", 0.5, 0.5, 0.5]], "relaxed_in": "r²SCAN", "starting_structure": "a calculated one from the Open Quantum Materials Database"}, "values": {"volume_in_a_learned_potential_at_its_own_relaxed_structure_in_Å³_per_atom": 12.4, "formation_energy_in_a_learned_potential_at_its_own_relaxed_structures_in_eV_per_atom": -0.367, "energy_above_competing_phases_in_a_learned_potential_at_its_own_relaxed_structures_in_meV_per_atom": -83}, "notes_on_the_results": {"notes": ["Learned potentials relaxed the crystal again, with its symmetry kept, so the structure and all values here come from their relaxations and not from DFT's. They give no moments and no gap. This is PET-OMATPES's structure.", "Relaxed MnNi: space group Pm-3m, 2 atoms in the primitive cell, 12.40 Å³ per atom, 7.61 g/cm³", "{\"group\": \"Pm-3m\", \"cell\": {\"a\": 2.916}, \"sites\": [[\"Mn\", \"1a\", 0, 0, 0], [\"Ni\", \"1b\", 0.5, 0.5, 0.5]]}", "Neighbours: Mn has 8 Ni at 2.53 Å and 6 Mn at 2.92 Å. Ni has 8 Mn at 2.53 Å and 6 Ni at 2.92 Å.", "PET-OMATPES | r²SCAN | Pm-3m | 12.40 | −0.367 | −83", "PET-OMat | PBE | Pm-3m | 12.35 | −0.031 | 41", "MACE-MPA-0 | PBE | Pm-3m | 12.63 | −0.031 | 43", "Each potential's energies are on its own scale. It relaxed the elements too, and the listed phases that were likeliest to compete: 5 compounds of other formulas. In PET-OMATPES the energy above these competing phases is −83 meV per atom, which is the height above the mixture.", "PET-MAD is left out, since it learned from calculations without spin. Given the above, the following numbers count as no result, and can be far off. PET-MAD gave a volume of 10.46 Å³ per atom, a formation energy of 0.349 eV per atom and a height of 349 meV per atom above the lowest mixture.", "In PET-OMATPES, the lowest mixture is 56% Mn₃Ni₂ (structure by analogy, space group P4/mmm) and 44% Mn₃Ni₅ (structure by analogy, space group Cmmm), by atoms. In PET-OMat and MACE-MPA-0, it is 67% MnNi₃ (from the Materials Project, space group Pm-3m) and 33% elemental Mn (space group I-43m), by atoms. In PET-MAD, it is 50% elemental Mn (space group I-43m) and 50% elemental Ni (space group Fm-3m), by atoms.", "Relaxing the crystal took 2 steps in PET-OMATPES (from PET-OMat's result), 2 steps in PET-OMat and 2 steps in MACE-MPA-0."]}, "run_times": {"this_calculation": ["The learned potentials MACE-MPA-0, PET-MAD, PET-OMat and PET-OMATPES, relaxation in each, 12 runs: from 16 s (2 atoms) to 57 s (32 atoms) on 4 vCPUs, summing to 5.7 min."]}}